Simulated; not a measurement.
{"formula": "Sr2NiUO6", "space_group": "P2_1/c", "property": "magnetic ordering temperature, exchange couplings and magnons", "method": {"name": "r²SCAN+U (U = 2.4 eV on Ni and 1 eV on uranium) fit to collinear orders' energies, with a classical Monte Carlo", "program": "The DFT code and UppASD 6.0.2", "known_error": "On oxides and fluorides with a U it was mostly too low, and came within a quarter of the measured ordering temperature for 7 of 9 in our first test but only 1 of 11 in a second, where it gave 0.1 to 2 times the measured one, and it was far too high for a ferromagnetic iodide."}, "notes": ["These values belong to the calculated collinear order, which may well not be the real one, and another order would have others.", "The couplings are from the energies of collinear orders, with the relaxed crystal held. 17 runs were made, in cells of up to 40 atoms. The k-meshes have 16 to 36 points.", "The model leaves out anisotropy, which can hold a collinear order against a small gain.", "The Curie–Weiss temperature is much rougher than an ordering temperature, and can have the wrong sign where couplings compete.", "A coupling's neighbours are the number of such pairs that an atom of its first site has, on average.", "With the same couplings, quantum spins S would have mean-field and Curie–Weiss temperatures (S + 1)/S times as large as these classical ones.", "With a U the couplings and magnons may still be too strong. Classical spins order too low, which can hide that in the temperature.", "The values leave out spin–orbit coupling.", "The remaining notes are on the crystal's structure and ground state.", "In our tests on oxides of divalent Mn or Ni, the gap in r²SCAN with a U was mostly too narrow, by up to 1.8 eV.", "With spin–orbit coupling a gap in r²SCAN+U is usually too narrow, so it needn't be nearer the real one than the gap without.", "r²SCAN+U can choose the wrong magnetic order, or give one to a crystal that really has none."], "caution": "Some of these results are doubtful; see the notes after them.", "values": {"neel_temperature_K": null, "mean_field_temperature_K": null, "curie_weiss_temperature_K": 20, "model_keeps_the_order": false, "magnon_bandwidth_meV": null, "mean_spins_with_what_they_induce_μB": {"Ni": 2.0}, "chief_couplings": [{"pair": "Ni–Ni", "distance_Å": 5.78, "neighbours": 2, "spins": "parallel", "J_meV": -0.21}, {"pair": "Ni–Ni", "distance_Å": 5.78, "neighbours": 8, "spins": "opposed", "J_meV": -0.07}, {"pair": "Ni–Ni", "distance_Å": 5.78, "neighbours": 2, "spins": "parallel", "J_meV": 0.05}, {"pair": "Ni–Ni", "distance_Å": 8.15, "neighbours": 2, "spins": "parallel", "J_meV": 1.03}, {"pair": "Ni–Ni", "distance_Å": 8.18, "neighbours": 2, "spins": "parallel", "J_meV": 2.04}]}, "structure": {"cell": {"a": 5.776, "b": 5.791, "c": 9.968, "beta": 125.13}, "sites": [["Sr", "4e", 0.2412, 0.0319, 0.7482], ["Ni", "2a", 0, 0, 0], ["U", "2d", 0.5, 0, 0.5], ["O", "4e", 0.1795, 0.2144, 0.4638], ["O", "4e", 0.2472, 0.7165, 0.4616], ["O", "4e", 0.322, 0.0157, 0.2504]], "relaxed_in": "r²SCAN+U (U = 2.4 eV on Ni and 1 eV on uranium)", "starting_structure": "a calculated one from the Materials Project"}, "ground_state": {"method": "r²SCAN+U", "program": "dft", "energy_above_hull_meV_per_atom": 23, "magnetic_order": "antiferromagnetic"}, "notes_on_the_results": {"notes": ["They are fitted to E = −Σ J e·e over pairs of unit vectors, so a positive J favours parallel spins. There are 6 couplings, out to 8.2 Å, which take in those of longer bonds. The fit misses the energies by 0.01 meV per spin, where those energies span 6.6 meV per spin.", "All of one atom's couplings add up to: Ni +6.35 meV. In such a sum each counts as positive where it favours this order. In the model, parallel spins lie 0.55 meV per spin above this order, with the structure held.", "Cooled in UppASD, the model ends in a spiral or canted state, 0.05 meV per spin below this order. That gain is 1.7% of the cooled state's energy. In that state the Ni–Ni pairs at 5.78 Å that are parallel in this order have a mean cosine of −1.00, and the Ni–Ni pairs at 5.78 Å that are opposed in this order have a mean cosine of 0.00.", "In a classical Monte Carlo (UppASD) the cooled state orders at 15 K, against 25 K in mean field. Since that state isn't the collinear order that was calculated, neither of its temperatures is given as a value. The order's stiffness depends on distant couplings, which stand in for all longer ones, so the Monte Carlo's figure is rough."]}, "run_times": {"this_property": ["r²SCAN+U single point, 16 runs (spin-polarised): from 19 s (20 atoms, 36 k-points) to 68 s (40 atoms, 16 k-points) on 16 vCPUs (AMD EPYC), summing to 14 min.", "r²SCAN+U single point (20 atoms, 36 k-points, spin-polarised): 46 s on 4 vCPUs (AMD EPYC).", "UppASD, classical Heisenberg Monte Carlo temperature scan with the model's ground state (2 spins and 16 couplings per cell, supercells of some thousands of spins): 18 s on 16 vCPUs (Intel Xeon).", "Together these used 3.8 vCPU-hours."]}}